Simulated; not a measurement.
{"formula": "Lu3Al5O12", "space_group": "Ia-3d", "property": "point defect", "of": {"defect": "Lu on Al's site", "site": ["Al", "16a", 0, 0, 0]}, "method": {"name": "r²SCAN supercell at one k-point, searched from several starting structures in PBEsol, corrected for its size, and set against HSE06's band edges", "program": "VASP 6.6.1, with our DFT code for the band edges and the permittivity, and pydefect 0.10.1 for the correction", "known_error": "This sort of defect wasn't checked systematically, but donors' levels deeper than 0.1 eV were 0.4 eV from measured ones on average, and anion vacancies' 0.6 eV; formation energies were 0.5 eV off for Schottky and Frenkel pairs, nearly all in halides, and a like calculation of neutral oxygen vacancies was 0.8 eV off."}, "notes": ["An electron that might trap itself beside it wasn't sought. Only the nearest neighbours are listed, so longer bonds may be left out.", "The remaining notes are on the crystal's structure and ground state.", "The gap in r²SCAN is typically 20 to 30% too narrow, by our tests."], "caution": "Some of these results are doubtful; see the notes after them.", "values": {"stable_charges": null, "transition_levels": null, "formation_energy_with_fermi_level_at_valence_band_top_eV": null, "formation_energy_with_fermi_level_in_mid_gap_eV": null}, "structure": {"cell": {"a": 11.898}, "sites": [["Lu", "24c", 0.125, 0, 0.25], ["Al", "16a", 0, 0, 0], ["Al", "24d", 0.375, 0, 0.25], ["O", "96h", 0.0298, 0.0522, 0.6495]], "relaxed_in": "r²SCAN", "starting_structure": "a calculated one from the Materials Project"}, "ground_state": {"method": "r²SCAN", "program": "our DFT code", "energy_above_hull_meV_per_atom": 0, "magnetic_order": "none"}, "notes_on_the_results": {"notes": ["Charges from +2 to −2 were calculated, in a supercell of 80 atoms whose images lie 10.3 Å apart. There, at one mean-value k-point, away from Γ, VASP relaxed 15 defect structures with PBEsol, and then, with r²SCAN, the best at each charge that the defect held. A relaxation stops, often at its first step in the second functional, once it is predicted to gain under 4 meV more in the first or 8 meV in the second, and that gain is counted. One that runs out of steps may have up to 50 meV left. The size correction (after Kumagai and Oba) uses a static permittivity of 11.7. Of two sites it is on the one that is lowest at a charge of 0, by 1.08 eV in PBEsol. Its other charges were started only there, and on another site its levels may differ.", "The band edges are HSE06's, by our DFT code, 6.6 eV apart. Aligned by the mean electrostatic potential, HSE06's valence-band top lies 1.00 eV below r²SCAN's, and its conduction-band bottom 0.35 eV above r²SCAN's, whose gap is 5.29 eV with the supercell's settings. Unless it is said below, a deep level stays put while those edges move, so its depth changes by that edge's shift.", "The defect's levels aren't settled, since r²SCAN puts Lu's 4f levels so high that they make much of the valence-band top, and would take a hole that belongs elsewhere.", "What follows is what came out all the same, and none of it is settled. As the Fermi level rises through the gap, the defect's charge goes from +1 to 0. (+1/0) lies 0.86 eV above the valence-band top and 5.77 eV below the conduction-band bottom: its hole traps itself on a single Lu (one with 6 O neighbours). That comes from the closed shell's own orbital, counted from the band edge, which avoids the self-interaction that spreads such a carrier. This level moves with that edge, so HSE06's shift is no part of its depth. This study doesn't try the perfect crystal, which may trap a hole as deeply by itself.", "At a charge of 0, it has 6 O at 2.14 Å, where Al had 6 O at 1.92 Å. At a charge of +1 the defect has the trapped hole. 73% of its orbital is on one Lu, with 18% in all on two O nearby. The Lu's 6 bonds to O, of 2.14 Å, shorten by between 0.03 and 0.08 Å.", "Formation energy, not settled: 1.19 eV with the Fermi level in mid-gap (0.33 eV at the valence-band top and 1.19 eV at the conduction-band bottom), under the conditions of growth that favour the defect most, with chemical potentials, counted from the elements at 0 K, of −1.36 eV for Lu and −0.14 eV for Al, in equilibrium with solid Lu₂O₃ from the Materials Project. Under the conditions that favour it least, it costs 0.43 eV more.", "At a charge of +1 the defect can capture an electron from the conduction-band bottom, which frees 5.77 eV. Its luminescence isn't settled, since its levels aren't, so these numbers are only for information. The atoms then move, by 1.5 amu^½ Å in mass-weighted distance, and give 0.92 eV to phonons, so the emission peaks at 4.86 eV. Of that relaxation, 0.43 eV is the correction for the cell's size, mostly for the ions' polarisation beyond it. The motion and its forces are only those within the cell. By the forces that set off that motion, the phonons' mean energy is 82 meV, and so the Huang–Rhys factor is 11. That makes the band 0.65 eV wide at half its height in the cold, and 0.67 eV at 300 K. The two states' parabolas cross 6.4 eV up, which is the classical barrier to capture without light. Any error in HSE06's gap passes into these energies."]}, "run_times": {"this_property": ["Our DFT code, r²SCAN single point (80 atoms, 3×3×3 k-mesh): 28 s on 4 vCPUs (Intel Xeon 6975P-C).", "Our DFT code, HSE06 single point (80 atoms, 2×2×2 k-mesh): 4.0 min on 16 vCPUs (Intel Xeon).", "Our DFT code, r²SCAN single point with band energies (80 atoms, 3×3×3 k-mesh, bands at 4 k-points): 29 s on 4 vCPUs (AMD EPYC).", "Our DFT code, r²SCAN DFPT Γ-point phonons, permittivity and Born charges with their ground state (80 atoms, 3×3×3 k-mesh, further k-points of its own for the field's response): 3.8 min on 16 vCPUs (AMD EPYC).", "pydefect, finite-size charge corrections, 16 runs: 2 to 4 s each on 4 vCPUs (AMD EPYC), summing to 42 s.", "Its runs, timed or not, include those on the perfect crystal, and any on an element, but not those behind its hull of competing phases."]}}